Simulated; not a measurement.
{"material": "amorphous Al₀.₈Ca₀.₂O₁.₄ on GaP", "family": "amorphous insulators on silicon, germanium and other cubic channels", "design": {"channel": "GaP", "host": "Al", "guest": "Ca", "share": 0.2, "nitrogen": 0}, "what": "one periodic stack of amorphous Al₀.₈Ca₀.₂O₁.₄ and GaP(001), with two interfaces", "formula": "Al48Ca12Ga48O96P40", "method": "A stack is periodic, with two abrupt interfaces on GaP(001), and has no native oxide, interlayer, hydrogen or fixed charge. Both of the channel's faces end in Ga. The insulator has just enough extra anions to take the electrons of the faces' cut bonds. The insulator was melted and quenched between the faces by the learned potential PET-MAD, with every mass set to 25 u, under restraints that keep the channel whole, its back bonds free of anions, the anions apart and the film unpolarised. Then r²SCAN relaxed it for up to about eight steps at one k-point, with the channel's inner planes held, and lined up the two sides by the potentials at their atoms. The insulator's edges are medians over 6 cells of the glass alone, which PET-MAD quenched and r²SCAN relaxed. They are from PBE0 with 1/ε∞ of exact exchange, in one snapshot of PET-MAD's zero-point and 300 K vibrations. The channel's edges are HSE06's at r²SCAN's lattice, with the valence edge raised as spin–orbit coupling raises r²SCAN's. The code is our DFT code, but for the channel's lattice and spin–orbit shift and the glass's ε∞, which are VASP's.", "check_against_measurements": {"summary": "This method failed its check, against internal photoemission from one group on 12 channels and photoemission from seven groups on silicon. Between channels, a change in the insulator's conduction edge over the channel's valence edge was 0.68 eV off (root mean square), where 0.5 was allowed and predicting no change gives 0.70. A change of insulator was 0.69 eV off for electrons, against 0.64, and 0.87 for holes, against 0.92. Without silica, both were about twice as far off as predicting no change. Against internal photoemission, the conduction edges of insulators other than silica lay 0.5 eV too low on silicon, on average, and 0.5 eV too high on germanium. Barriers for holes were 0.7 eV too high on average, and Al₂O₃'s and HfO₂'s on silicon 0.9 to 2.3 eV too high. Nine of the alloy channels weren't compared, SiGe among them. The channel's gap, which the barrier for electrons subtracts, is unchecked, as are the density, the permittivity and the bonds.", "properties": {}}, "caveats": ["The potential feels no long-range field, and it sets where the ions near the interface end up, and so the interface's dipole. Melting eight pairs again in r²SCAN moved their mean barriers by up to 0.7 eV, and the standard errors leave that out.", "A stack has a gap if r²SCAN gives it over 0.3 eV at its one k-point. The others are averaged in, and the mean is unsound if they are the majority.", "By our own rule, a cell is partly crystallised if its cations' strongest Bragg peak is over half a perfect crystal's. Glassy ones have 0.15 to 0.4 of it, and some lie between.", "The hybrid's gaps of these glasses can miss those of real films by about 2 eV either way. Silica's is 9.9 eV against a measured 8.9 (Afanas'ev and Stesmans, 2000)."], "against_photoemission": "This very pair wasn't compared. In the check's Al₂O₃ on GaP, the insulator's conduction edge over the channel's valence edge is 0.21 eV below one group's measured value, and the barrier for holes is 1.27 eV above what follows from that group's gap of the insulator. This design may miss by another amount.", "this_stack": {"electron_barrier_ev": 1.614, "hole_barrier_ev": 3.131, "r2scan_gap_at_one_k_point_ev": 2.283}, "mean_of_all_stacks": {"electron_barrier_ev": 1.882, "hole_barrier_ev": 2.866, "percent_with_a_gap": 100.0}, "partly_crystallised": false, "strongest_bragg_peak_of_the_cations": 0.24, "mean_atom_of_the_channel_faces": {"bonds_to_insulator_anions": 2.0, "bonds_to_insulator_cations": 0.062, "bonds_along_the_face": 0.0, "share_with_under_four_bonds": 0.062}, "largest_force_left_ev_angstrom": 0.123, "quench_ps": 14.1, "structure_from_learned_potential": {"lattice_angstrom": [[10.9, 0.0, 0.0], [0.0, 10.9, 0.0], [0.0, 0.0, 32.635]], "sites_fractional": [["Ga", 0.9917, 0.006, 0.4084], ["Ga", 0.2765, 0.2592, 0.422], ["Ga", 0.9853, 0.4256, 0.4314], ["Ga", 0.3014, 0.7867, 0.4268], ["Ga", 0.5174, 0.008, 0.4149], ["Ga", 0.7378, 0.2443, 0.4142], ["Ga", 0.4782, 0.4842, 0.4125], ["Ga", 0.7815, 0.76, 0.4138], ["P", 0.1264, 0.3647, 0.3799], ["P", 0.3853, 0.1307, 0.376], ["P", 0.1404, 0.8781, 0.3808], ["P", 0.3698, 0.6351, 0.3771], ["P", 0.6222, 0.3771, 0.3739], ["P", 0.8707, 0.1348, 0.3709], ["P", 0.6302, 0.8684, 0.3764], ["P", 0.8896, 0.61, 0.3795], ["Ga", 0.0046, 0.2552, 0.3327], ["Ga", 0.2544, 0.0036, 0.3355], ["Ga", 0.0046, 0.7479, 0.337], ["Ga", 0.244, 0.5034, 0.3365], ["Ga", 0.5019, 0.2516, 0.3324], ["Ga", 0.7485, 0.9977, 0.333], ["Ga", 0.4994, 0.7485, 0.3341], ["Ga", 0.7547, 0.5064, 0.335], ["P", 0.125, 0.125, 0.2922], ["P", 0.375, 0.375, 0.2922], ["P", 0.125, 0.625, 0.2922], ["P", 0.375, 0.875, 0.2922], ["P", 0.625, 0.125, 0.2922], ["P", 0.875, 0.375, 0.2922], ["P", 0.625, 0.625, 0.2922], ["P", 0.875, 0.875, 0.2922], ["Ga", 0.0, 0.0, 0.2505], ["Ga", 0.25, 0.25, 0.2505], ["Ga", 0.0, 0.5, 0.2505], ["Ga", 0.25, 0.75, 0.2505], ["Ga", 0.5, 0.0, 0.2505], ["Ga", 0.75, 0.25, 0.2505], ["Ga", 0.5, 0.5, 0.2505], ["Ga", 0.75, 0.75, 0.2505], ["P", 0.125, 0.375, 0.2087], ["P", 0.375, 0.125, 0.2087], ["P", 0.125, 0.875, 0.2087], ["P", 0.375, 0.625, 0.2087], ["P", 0.625, 0.375, 0.2087], ["P", 0.875, 0.125, 0.2087], ["P", 0.625, 0.875, 0.2087], ["P", 0.875, 0.625, 0.2087], ["Ga", 0.0, 0.25, 0.167], ["Ga", 0.25, 0.0, 0.167], ["Ga", 0.0, 0.75, 0.167], ["Ga", 0.25, 0.5, 0.167], ["Ga", 0.5, 0.25, 0.167], ["Ga", 0.75, 0.0, 0.167], ["Ga", 0.5, 0.75, 0.167], ["Ga", 0.75, 0.5, 0.167], ["P", 0.125, 0.125, 0.1252], ["P", 0.375, 0.375, 0.1252], ["P", 0.125, 0.625, 0.1252], ["P", 0.375, 0.875, 0.1252], ["P", 0.625, 0.125, 0.1252], ["P", 0.875, 0.375, 0.1252], ["P", 0.625, 0.625, 0.1252], ["P", 0.875, 0.875, 0.1252], ["Ga", 0.0054, 0.9964, 0.0801], ["Ga", 0.2517, 0.2463, 0.0819], ["Ga", 0.0013, 0.4943, 0.0792], ["Ga", 0.2445, 0.7532, 0.0838], ["Ga", 0.4993, 0.0006, 0.0843], ["Ga", 0.7521, 0.2536, 0.0834], ["Ga", 0.4966, 0.4987, 0.0841], ["Ga", 0.7574, 0.7469, 0.0832], ["P", 0.1286, 0.3602, 0.0371], ["P", 0.3685, 0.1112, 0.0381], ["P", 0.1315, 0.8661, 0.0333], ["P", 0.3689, 0.6272, 0.0451], ["P", 0.6242, 0.3792, 0.0411], ["P", 0.88, 0.1317, 0.0403], ["P", 0.6361, 0.8825, 0.0466], ["P", 0.8748, 0.6266, 0.036], ["Ga", 0.9858, 0.2443, 0.99], ["Ga", 0.2937, 0.9496, 0.9899], ["Ga", 0.0171, 0.7269, 0.9894], ["Ga", 0.2422, 0.5108, 0.0017], ["Ga", 0.5342, 0.2102, 0.0099], ["Ga", 0.7438, 0.0163, 0.0026], ["Ga", 0.5043, 0.7579, 0.011], ["Ga", 0.7148, 0.5344, 0.9975], ["O", 0.3624, 0.6339, 0.6843], ["Ca", 0.3988, 0.8433, 0.6919], ["Ca", 0.3703, 0.507, 0.5016], ["O", 0.0737, 0.1426, 0.5409], ["Al", 0.292, 0.8957, 0.5904], ["Al", 0.6405, 0.8398, 0.7829], ["Al", 0.1219, 0.2144, 0.9001], ["O", 0.447, 0.9389, 0.586], ["Al", 0.8869, 0.044, 0.9184], ["Ca", 0.3457, 0.0287, 0.5037], ["O", 0.7657, 0.2249, 0.519], ["O", 0.5622, 0.201, 0.8372], ["O", 0.7438, 0.7843, 0.6569], ["O", 0.3418, 0.4746, 0.9589], ["O", 0.8314, 0.3526, 0.4482], ["O", 0.071, 0.339, 0.4768], ["O", 0.1627, 0.8678, 0.691], ["O", 0.7554, 0.0305, 0.6913], ["O", 0.7833, 0.7481, 0.8806], ["Ca", 0.0301, 0.7221, 0.599], ["O", 0.6847, 0.2521, 0.6886], ["O", 0.2299, 0.152, 0.4633], ["Al", 0.5443, 0.0372, 0.6161], ["Al", 0.0625, 0.777, 0.7209], ["O", 0.1411, 0.5492, 0.626], ["Ca", 0.0919, 0.4517, 0.7485], ["Al", 0.081, 0.2536, 0.6635], ["Ca", 0.902, 0.223, 0.576], ["O", 0.1496, 0.2282, 0.7667], ["Al", 0.5593, 0.3731, 0.8557], ["O", 0.9312, 0.4, 0.54], ["O", 0.2753, 0.7599, 0.6173], ["Al", 0.3103, 0.3743, 0.9187], ["O", 0.8211, 0.9557, 0.9577], ["O", 0.1061, 0.5814, 0.9722], ["O", 0.9951, 0.7717, 0.9358], ["O", 0.028, 0.3914, 0.6852], ["O", 0.5334, 0.1951, 0.6049], ["O", 0.9856, 0.5483, 0.4713], ["Al", 0.9284, 0.6998, 0.8927], ["O", 0.9209, 0.2131, 0.6433], ["Al", 0.7123, 0.1804, 0.8568], ["O", 0.6204, 0.8407, 0.7299], ["Al", 0.927, 0.6796, 0.4951], ["O", 0.9951, 0.8298, 0.4947], ["O", 0.5303, 0.7635, 0.8738], ["O", 0.5009, 0.3886, 0.5474], ["O", 0.4936, 0.4437, 0.8121], ["O", 0.2782, 0.8191, 0.8406], ["O", 0.747, 0.0738, 0.8929], ["O", 0.91, 0.8469, 0.7241], ["Al", 0.6604, 0.6867, 0.8545], ["O", 0.7997, 0.7602, 0.5823], ["O", 0.5097, 0.0125, 0.6686], ["Al", 0.312, 0.253, 0.7316], ["O", 0.7154, 0.3286, 0.8759], ["O", 0.8694, 0.8976, 0.4292], ["Ca", 0.5208, 0.3638, 0.6459], ["Al", 0.6743, 0.1117, 0.4974], ["O", 0.9869, 0.0732, 0.4638], ["O", 0.9254, 0.3819, 0.9674], ["O", 0.5547, 0.4788, 0.7225], ["O", 0.606, 0.6596, 0.9815], ["O", 0.6421, 0.1233, 0.4428], ["O", 0.24, 0.9858, 0.9382], ["Al", 0.7617, 0.6498, 0.6227], ["Al", 0.5067, 0.1069, 0.7964], ["O", 0.2291, 0.1091, 0.8609], ["O", 0.0402, 0.0905, 0.693], ["Al", 0.9624, 0.1097, 0.834], ["O", 0.369, 0.3872, 0.4427], ["O", 0.6031, 0.1394, 0.7544], ["O", 0.9446, 0.4226, 0.7933], ["Al", 0.326, 0.0766, 0.9036], ["Al", 0.6001, 0.3152, 0.7336], ["O", 0.6466, 0.6784, 0.7996], ["O", 0.6921, 0.4674, 0.948], ["O", 0.7551, 0.9722, 0.5057], ["Al", 0.2129, 0.4249, 0.5954], ["O", 0.4251, 0.6143, 0.7702], ["Ca", 0.0669, 0.4559, 0.845], ["Al", 0.1614, 0.7267, 0.8176], ["Al", 0.0596, 0.4654, 0.5161], ["Ca", 0.5105, 0.5729, 0.9271], ["O", 0.2429, 0.7109, 0.4737], ["O", 0.0483, 0.2374, 0.8513], ["O", 0.0488, 0.6493, 0.534], ["O", 0.5308, 0.1154, 0.5202], ["O", 0.356, 0.4753, 0.6155], ["O", 0.4101, 0.9105, 0.4469], ["Al", 0.6034, 0.5091, 0.5589], ["O", 0.3601, 0.1648, 0.782], ["O", 0.1933, 0.0166, 0.6145], ["O", 0.2252, 0.2382, 0.6872], ["Al", 0.0337, 0.139, 0.7451], ["Al", 0.0209, 0.5338, 0.6646], ["Ca", 0.6197, 0.9257, 0.9216], ["O", 0.6485, 0.535, 0.8707], ["O", 0.5171, 0.9359, 0.8057], ["Al", 0.9313, 0.8872, 0.7779], ["Al", 0.8353, 0.1785, 0.6876], ["O", 0.1402, 0.2829, 0.6096], ["O", 0.5373, 0.5736, 0.4552], ["Al", 0.8371, 0.3133, 0.7818], ["O", 0.3215, 0.1798, 0.555], ["O", 0.8937, 0.2235, 0.7377], ["Al", 0.4307, 0.8702, 0.8497], ["O", 0.4638, 0.257, 0.708], ["Al", 0.8071, 0.8878, 0.6187], ["O", 0.2011, 0.4536, 0.5424], ["Al", 0.8144, 0.3686, 0.5038], ["Al", 0.4026, 0.5382, 0.7242], ["Al", 0.0896, 0.181, 0.4884], ["O", 0.1983, 0.578, 0.803], ["O", 0.1382, 0.3892, 0.9115], ["O", 0.0721, 0.7944, 0.7762], ["O", 0.8255, 0.1857, 0.8182], ["O", 0.0633, 0.6267, 0.7057], ["Al", 0.1459, 0.7715, 0.5108], ["O", 0.0017, 0.0342, 0.786], ["Ca", 0.6273, 0.8548, 0.5495], ["Al", 0.2317, 0.2123, 0.816], ["O", 0.4473, 0.3955, 0.893], ["Al", 0.4757, 0.2285, 0.5559], ["O", 0.7861, 0.8883, 0.7968], ["O", 0.9035, 0.5926, 0.6352], ["O", 0.0498, 0.7101, 0.857], ["O", 0.308, 0.4199, 0.7456], ["Al", 0.1857, 0.1514, 0.5802], ["O", 0.6174, 0.1075, 0.9775], ["O", 0.0064, 0.1568, 0.9376], ["O", 0.964, 0.9093, 0.6293], ["Al", 0.0255, 0.4733, 0.9409], ["O", 0.4477, 0.9923, 0.8856], ["O", 0.281, 0.218, 0.9259], ["O", 0.714, 0.4886, 0.5166], ["O", 0.6528, 0.5371, 0.6089], ["Al", 0.6008, 0.105, 0.7011], ["O", 0.774, 0.7043, 0.4744], ["O", 0.2239, 0.8759, 0.5415], ["Al", 0.0881, 0.9736, 0.658], ["Al", 0.2939, 0.6122, 0.6369], ["O", 0.9752, 0.003, 0.8744], ["O", 0.2598, 0.3648, 0.8298], ["Al", 0.3339, 0.4826, 0.7997], ["Ca", 0.1332, 0.8793, 0.8927], ["O", 0.9187, 0.5305, 0.9013], ["Al", 0.7577, 0.8695, 0.7035], ["Al", 0.5806, 0.538, 0.7776], ["O", 0.4249, 0.8547, 0.9738], ["O", 0.56, 0.6518, 0.5338], ["Al", 0.7635, 0.4609, 0.9018], ["Al", 0.6472, 0.6117, 0.4895], ["O", 0.6939, 0.9865, 0.601], ["Al", 0.8927, 0.9487, 0.4803], ["O", 0.6932, 0.3843, 0.7727]]}, "structure_after_r2scan": {"lattice_angstrom": [[10.9, 0.0, 0.0], [0.0, 10.9, 0.0], [0.0, 0.0, 32.635]], "sites_fractional": [["Ga", 0.9913, 0.0048, 0.4092], ["Ga", 0.2754, 0.2587, 0.4231], ["Ga", 0.9846, 0.4259, 0.4321], ["Ga", 0.3013, 0.7848, 0.4279], ["Ga", 0.5176, 0.0073, 0.4158], ["Ga", 0.7372, 0.2423, 0.4151], ["Ga", 0.4764, 0.483, 0.4132], ["Ga", 0.7808, 0.7593, 0.4145], ["P", 0.1254, 0.3639, 0.3807], ["P", 0.385, 0.1305, 0.3767], ["P", 0.1405, 0.8775, 0.3815], ["P", 0.3691, 0.6345, 0.3775], ["P", 0.6217, 0.3761, 0.3748], ["P", 0.8704, 0.1337, 0.3714], ["P", 0.63, 0.8677, 0.3767], ["P", 0.8887, 0.6093, 0.3798], ["Ga", 0.0041, 0.2545, 0.333], ["Ga", 0.2541, 0.003, 0.3357], ["Ga", 0.0042, 0.7476, 0.3374], ["Ga", 0.2435, 0.5023, 0.3367], ["Ga", 0.5017, 0.2512, 0.3327], ["Ga", 0.7483, 0.9971, 0.3332], ["Ga", 0.499, 0.748, 0.3342], ["Ga", 0.7539, 0.5053, 0.3352], ["P", 0.125, 0.125, 0.2922], ["P", 0.375, 0.375, 0.2922], ["P", 0.125, 0.625, 0.2922], ["P", 0.375, 0.875, 0.2922], ["P", 0.625, 0.125, 0.2922], ["P", 0.875, 0.375, 0.2922], ["P", 0.625, 0.625, 0.2922], ["P", 0.875, 0.875, 0.2922], ["Ga", 0.0, 0.0, 0.2505], ["Ga", 0.25, 0.25, 0.2505], ["Ga", 0.0, 0.5, 0.2505], ["Ga", 0.25, 0.75, 0.2505], ["Ga", 0.5, 0.0, 0.2505], ["Ga", 0.75, 0.25, 0.2505], ["Ga", 0.5, 0.5, 0.2505], ["Ga", 0.75, 0.75, 0.2505], ["P", 0.125, 0.375, 0.2087], ["P", 0.375, 0.125, 0.2087], ["P", 0.125, 0.875, 0.2087], ["P", 0.375, 0.625, 0.2087], ["P", 0.625, 0.375, 0.2087], ["P", 0.875, 0.125, 0.2087], ["P", 0.625, 0.875, 0.2087], ["P", 0.875, 0.625, 0.2087], ["Ga", 0.0, 0.25, 0.167], ["Ga", 0.25, 0.0, 0.167], ["Ga", 0.0, 0.75, 0.167], ["Ga", 0.25, 0.5, 0.167], ["Ga", 0.5, 0.25, 0.167], ["Ga", 0.75, 0.0, 0.167], ["Ga", 0.5, 0.75, 0.167], ["Ga", 0.75, 0.5, 0.167], ["P", 0.125, 0.125, 0.1252], ["P", 0.375, 0.375, 0.1252], ["P", 0.125, 0.625, 0.1252], ["P", 0.375, 0.875, 0.1252], ["P", 0.625, 0.125, 0.1252], ["P", 0.875, 0.375, 0.1252], ["P", 0.625, 0.625, 0.1252], ["P", 0.875, 0.875, 0.1252], ["Ga", 0.0053, 0.9966, 0.0804], ["Ga", 0.2513, 0.2457, 0.0822], ["Ga", 0.9992, 0.4966, 0.0798], ["Ga", 0.2428, 0.7547, 0.0831], ["Ga", 0.4968, 0.0021, 0.084], ["Ga", 0.7492, 0.2542, 0.0845], ["Ga", 0.4959, 0.4997, 0.0842], ["Ga", 0.7559, 0.7474, 0.0836], ["P", 0.1248, 0.3604, 0.039], ["P", 0.3653, 0.1116, 0.0373], ["P", 0.1302, 0.8702, 0.0325], ["P", 0.3671, 0.6268, 0.0448], ["P", 0.6232, 0.3786, 0.0419], ["P", 0.8736, 0.1294, 0.0427], ["P", 0.6319, 0.881, 0.0472], ["P", 0.872, 0.6274, 0.0365], ["Ga", 0.9742, 0.2512, 0.9953], ["Ga", 0.2917, 0.9524, 0.9869], ["Ga", 0.0135, 0.7301, 0.9904], ["Ga", 0.239, 0.5081, 0.0029], ["Ga", 0.5315, 0.2121, 0.01], ["Ga", 0.7388, 0.0143, 0.0036], ["Ga", 0.5017, 0.7581, 0.0102], ["Ga", 0.714, 0.5306, 0.9978], ["O", 0.3635, 0.6388, 0.6831], ["Ca", 0.4235, 0.8379, 0.7007], ["Ca", 0.3683, 0.5081, 0.5024], ["O", 0.0717, 0.1426, 0.5413], ["Al", 0.2836, 0.892, 0.5906], ["Al", 0.6361, 0.836, 0.7838], ["Al", 0.096, 0.2296, 0.9087], ["O", 0.4402, 0.9303, 0.5879], ["Al", 0.8775, 0.0428, 0.9208], ["Ca", 0.3439, 0.0258, 0.5037], ["O", 0.7643, 0.2227, 0.52], ["O", 0.5585, 0.1985, 0.8359], ["O", 0.7384, 0.7805, 0.6574], ["O", 0.3391, 0.4598, 0.9612], ["O", 0.8306, 0.3513, 0.449], ["O", 0.0705, 0.3384, 0.4774], ["O", 0.148, 0.8563, 0.6907], ["O", 0.7522, 0.0287, 0.6906], ["O", 0.7786, 0.7404, 0.8803], ["Ca", 0.0286, 0.7151, 0.6011], ["O", 0.6924, 0.2541, 0.6871], ["O", 0.2287, 0.1502, 0.4639], ["Al", 0.5383, 0.0289, 0.6168], ["Al", 0.0513, 0.7685, 0.7219], ["O", 0.1367, 0.5411, 0.6285], ["Ca", 0.0903, 0.439, 0.7496], ["Al", 0.0823, 0.2456, 0.6637], ["Ca", 0.903, 0.2213, 0.5763], ["O", 0.1413, 0.2216, 0.7677], ["Al", 0.551, 0.37, 0.8556], ["O", 0.9296, 0.3991, 0.5405], ["O", 0.2542, 0.7501, 0.6124], ["Al", 0.3021, 0.369, 0.9191], ["O", 0.8149, 0.9502, 0.9592], ["O", 0.1051, 0.5849, 0.9748], ["O", 0.9901, 0.7633, 0.9358], ["O", 0.0279, 0.381, 0.6864], ["O", 0.531, 0.1873, 0.6059], ["O", 0.9851, 0.548, 0.4722], ["Al", 0.9227, 0.6932, 0.8924], ["O", 0.9249, 0.2041, 0.643], ["Al", 0.7074, 0.1785, 0.8572], ["O", 0.6176, 0.8368, 0.7306], ["Al", 0.9266, 0.6787, 0.4961], ["O", 0.9937, 0.8287, 0.495], ["O", 0.5263, 0.769, 0.8717], ["O", 0.5, 0.383, 0.5497], ["O", 0.49, 0.4417, 0.8116], ["O", 0.2728, 0.812, 0.84], ["O", 0.7392, 0.0749, 0.8948], ["O", 0.9003, 0.8422, 0.726], ["Al", 0.6529, 0.684, 0.8548], ["O", 0.7963, 0.7534, 0.5828], ["O", 0.5094, 0.0073, 0.67], ["Al", 0.3231, 0.2503, 0.727], ["O", 0.7056, 0.3274, 0.8759], ["O", 0.8681, 0.897, 0.4296], ["Ca", 0.5251, 0.3647, 0.6423], ["Al", 0.6734, 0.109, 0.4985], ["O", 0.9849, 0.0726, 0.4644], ["O", 0.9205, 0.3924, 0.9732], ["O", 0.5546, 0.4773, 0.7211], ["O", 0.6033, 0.6554, 0.9822], ["O", 0.6407, 0.122, 0.4438], ["O", 0.2325, 0.9842, 0.9352], ["Al", 0.759, 0.645, 0.6235], ["Al", 0.5089, 0.107, 0.7936], ["O", 0.2327, 0.0906, 0.849], ["O", 0.0364, 0.0847, 0.6947], ["Al", 0.9631, 0.1083, 0.8372], ["O", 0.3675, 0.3871, 0.4438], ["O", 0.6077, 0.1417, 0.7528], ["O", 0.9432, 0.4146, 0.7949], ["Al", 0.3074, 0.0738, 0.8962], ["Al", 0.607, 0.3174, 0.731], ["O", 0.6417, 0.6738, 0.7997], ["O", 0.6863, 0.4595, 0.9488], ["O", 0.7535, 0.9694, 0.5063], ["Al", 0.211, 0.4219, 0.5964], ["O", 0.4231, 0.6113, 0.7681], ["Ca", 0.0659, 0.4491, 0.8456], ["Al", 0.156, 0.7201, 0.8171], ["Al", 0.0587, 0.4641, 0.5168], ["Ca", 0.5057, 0.5614, 0.9298], ["O", 0.2425, 0.7099, 0.4749], ["O", 0.0339, 0.237, 0.86], ["O", 0.0476, 0.6492, 0.535], ["O", 0.53, 0.1101, 0.5213], ["O", 0.353, 0.4747, 0.6167], ["O", 0.411, 0.9086, 0.4475], ["Al", 0.6016, 0.5058, 0.5589], ["O", 0.366, 0.166, 0.7755], ["O", 0.1862, 0.0125, 0.6151], ["O", 0.2279, 0.2264, 0.686], ["Al", 0.0277, 0.131, 0.7469], ["Al", 0.0159, 0.5249, 0.6665], ["Ca", 0.6049, 0.9289, 0.9222], ["O", 0.6363, 0.5339, 0.8724], ["O", 0.5101, 0.9363, 0.8033], ["Al", 0.924, 0.8837, 0.7796], ["Al", 0.8388, 0.1729, 0.6875], ["O", 0.1406, 0.2792, 0.6101], ["O", 0.5349, 0.5737, 0.4557], ["Al", 0.8342, 0.3081, 0.7826], ["O", 0.3203, 0.1739, 0.556], ["O", 0.8891, 0.2168, 0.739], ["Al", 0.4226, 0.8726, 0.8481], ["O", 0.4733, 0.2532, 0.7036], ["Al", 0.8021, 0.8821, 0.6184], ["O", 0.1994, 0.4525, 0.5436], ["Al", 0.8136, 0.366, 0.5044], ["Al", 0.4021, 0.5367, 0.7217], ["Al", 0.0882, 0.1801, 0.4888], ["O", 0.1967, 0.5725, 0.8022], ["O", 0.1293, 0.3965, 0.9161], ["O", 0.0631, 0.789, 0.7773], ["O", 0.8244, 0.1834, 0.82], ["O", 0.0535, 0.6161, 0.7086], ["Al", 0.144, 0.7721, 0.5117], ["O", 0.9947, 0.0294, 0.7888], ["Ca", 0.6227, 0.8505, 0.5493], ["Al", 0.2407, 0.2045, 0.811], ["O", 0.4379, 0.3895, 0.893], ["Al", 0.4741, 0.2223, 0.5569], ["O", 0.779, 0.8853, 0.799], ["O", 0.8989, 0.5861, 0.6376], ["O", 0.0464, 0.699, 0.8573], ["O", 0.3105, 0.4147, 0.7428], ["Al", 0.1835, 0.1472, 0.5807], ["O", 0.6146, 0.1068, 0.9788], ["O", 0.989, 0.1608, 0.9437], ["O", 0.9575, 0.9051, 0.6294], ["Al", 0.0166, 0.4815, 0.9443], ["O", 0.4393, 0.9935, 0.8844], ["O", 0.2594, 0.2137, 0.9195], ["O", 0.7109, 0.4844, 0.5168], ["O", 0.6501, 0.5326, 0.6092], ["Al", 0.5992, 0.111, 0.6991], ["O", 0.7735, 0.7021, 0.4754], ["O", 0.2215, 0.8817, 0.5404], ["Al", 0.0812, 0.9671, 0.6587], ["Al", 0.2879, 0.6122, 0.6368], ["O", 0.9697, 0.0015, 0.8781], ["O", 0.2571, 0.3577, 0.8267], ["Al", 0.3315, 0.478, 0.7977], ["Ca", 0.125, 0.8708, 0.8922], ["O", 0.9099, 0.5265, 0.9033], ["Al", 0.7531, 0.8688, 0.7032], ["Al", 0.5781, 0.534, 0.7767], ["O", 0.425, 0.8575, 0.9728], ["O", 0.5572, 0.6473, 0.5341], ["Al", 0.7544, 0.459, 0.9019], ["Al", 0.6462, 0.609, 0.4897], ["O", 0.6865, 0.978, 0.601], ["Al", 0.8913, 0.9472, 0.4808], ["O", 0.6934, 0.3853, 0.7719]]}, "definitions": "The barrier for holes is the channel's valence edge less the insulator's, and that for electrons is the insulator's conduction edge less the channel's. By our own rule, the glass's valence edge passes over one filled level for every 20 anions, which in oxides usually puts it 0.2 to 0.7 eV under the highest, and with nitrogen can put it further. Its conduction edge passes over up to as many empty levels that are spread over fewer than ten atoms.", "run_times": ["r²SCAN and HSE06 on the channel's crystal in our DFT code (8 atoms): 15 s on 16 vCPUs (AMD EPYC).", "melt, quench and vibrations of the glass with PET-MAD, 6 runs (120 atoms): 2,624 to 3,227 s each on 4 vCPUs (AMD EPYC).", "r²SCAN relaxation of the glass in our DFT code, 6 runs (120 atoms): 98 to 275 s each on 16 vCPUs (AMD EPYC).", "levels of the glass in our DFT code, once with HSE06 and twice with dielectric-dependent PBE0, 6 runs (120 atoms): 168 to 495 s each on 16 vCPUs (AMD EPYC, Intel Xeon).", "melt and quench of the insulator on the channel with PET-MAD, 10 runs (244 atoms): 553 to 1,349 s each on 16 vCPUs (AMD EPYC, Intel Xeon).", "r²SCAN relaxation of the stack in our DFT code, 10 runs (244 atoms): 131 to 268 s each on 16 vCPUs (AMD EPYC, Intel Xeon)."]}